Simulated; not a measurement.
{"film": "amorphous In–Sn–Zn oxide (In:Sn:Zn = 3:1:2)", "defect": "one added H", "series": "Added H atoms in amorphous In–Sn–Zn oxide (In:Sn:Zn = 3:1:2), from site to site", "method": "Plane-wave PAW DFT in our DFT code, at the one k-point (¼, ¼, ¼) and at the film's own fixed lattice. r²SCAN found the structures, with the middle of a smooth cutoff at 330 eV in the searches and then at 540 eV. HSE06, DD-PBE0 and HISS are single points at those structures, at 510 eV. DD-PBE0 has 1/ε∞ = 0.251 of exact exchange, by the film's calculated ε∞, and HISS is a double range-separated hybrid. An even number of electrons was relaxed without spin, and then tested for a lower magnetic state in r²SCAN, but in the hybrids only at saddles with a narrow gap. \"HSE06, relaxed\" is no single point, but has each structure converged again in HSE06. At each charge DFT relaxed starting structures about the site, and for a full shell that stayed there a learned potential proposed more. The lowest form at the site was taken, which needn't be the lowest in the cell. Where hops were searched, it then settled, step by step, into any lower minimum that it reaches with its electrons kept, either over less than 0.2 eV or, if that minimum is no hop away, by a way no higher than its lowest hop. Values are for the settled form unless they say otherwise. H was searched throughout one sphere, of radius 3.5 Å about an O, so its forms lie at different places. At +1 it's a hydroxyl. At −1 it was searched as H⁻ on metal, and separately as a hydroxyl beside two electrons that metals trap within 4.2 Å of the H, and a level takes the lower of those in each method unless it says otherwise. That second search mostly began by drawing two metals together as the O between them made way, or by making room for a lone pair on any Sn, Sb or Ge. It had no learned potential, hops or settling, so how fast its form arises is unknown, and charge 0 wasn't started from it. A hop moves an O or H by over 1.5 Å to another site, or changes what an H is bonded to. It keeps any trapped electrons at every minimum and saddle on its way, and in r²SCAN has a barrier back of at least 0.15 eV. Its barrier is r²SCAN's highest saddle over the start, with no zero-point energy or correction for images. Where it has several, those within 0.1 eV of that one were tested too, and some lower ones, as where its prefactor is large. Its rate adds the waiting time over any of them that lengthens the wait by a quarter or more in some method. An untested one may still be the slowest. A rate is along that one way, and counts no time in any minimum but the start. A hop's end may fall further. A single hop may be undone, so these aren't the activation energies of diffusion. Climbing-image nudged elastic bands (NEBs) ran towards the likeliest neighbouring minima. A saddle was sought at each hump, and any that converged was relaxed down both sides, until saddles, or NEBs with no hump, joined the two ends, or a few rounds had run. The lowest hops found are given, with each sort of end in turn. Rates are from harmonic transition-state theory with quantum modes and no thermal expansion, times Skodje and Truhlar's tunnelling factor for a parabolic barrier. A prefactor is one saddle's rate divided by exp(−barrier/kT), so it includes the zero-point energy, which the barrier leaves out. Every method's rate has r²SCAN's prefactor, in which any other mode within 15 cm⁻¹ of zero counts as 15. The modes are the whole cell's, at the lower cutoff. Structures and charges are r²SCAN's. A metal counts as bonded to O and to H within 2.65 and 2.45 Å for In, 2.6 and 2.35 Å for Sn and 2.5 and 2.25 Å for Zn. A bond to O is broken or made if it passes that by 0.15 Å on both sides. Coordinates are in Å from the O, the vacant site, the H or the middle of two H.", "film's_making": "The film is modelled by 6 cubic and periodic cells of 145 atoms, with no surface and no hydrogen of their own. They're fully oxidised (In at +3, Sn at +4, Zn at +2), so no cation dopes them, and they have no carriers. A learned potential cooled each from a melt, at 30 K/ps from 1,900 to 700 K, at no pressure. Its cations began mixed at random, and cells so small can't show whether they would separate. r²SCAN relaxed the cells to zero pressure, though a cube keeps a shear stress, mostly of 1 to 2 GPa, and aged them: it put a vacancy (neutral, and +2) or a proton at each O, or a hydride beside each metal atom, relaxed, undid that and relaxed again, and kept forms that were over 0.04 eV lower with no O–O or metal–metal bond. A wider search can still find lower ones. A sputtered or ALD film isn't made so, and its structure may differ.", "known_errors": "A random sample of defects was repeated, across some tens of amorphous oxides of In or Sn with various other cations. At the same structures, 55 r²SCAN barriers differed in VASP by 0.04 eV (root mean square; 5% of their mean). Against the RPA at the same structures, 227 barriers differed by 14% of their mean in r²SCAN, 8% in HSE06, 7% in DD-PBE0 and 18% in HISS (root mean squares). On average r²SCAN's were 7% lower, and HISS's 7% higher. The following tests are of the same methods in amorphous In–Ga–Zn oxides, and not in this film. At 34 sites r²SCAN's search was repeated with twice the effort and another seed. Of their 50 lowest barriers, 37 stayed within 0.05 eV. The rest moved by a median of 24%, and three several-fold, mostly as the defect began in another form. At the full cutoff and with opposite finite differences, 12 hops' r²SCAN prefactors moved by 0.08 of a decade (root mean square; 20%), but the harmonic approximation itself wasn't tested. Converged again in cells eight times as large, in r²SCAN at the lower cutoff, 61 barriers moved by 0.10 eV (root mean square; 12% of their mean), and most where the defect rearranges the film widely. Nine more had saddles whose filled level lay over r²SCAN's conduction edge or within 0.3 eV of it, and at least four of those ionised. Even with their electrons kept at the defect, the nine fell by 25% on average (17% in HSE06 at those structures), and two by over 75%. ", "lab_check": "Nothing that this method gives for defects in this film has been checked against measurements. Against six measured amorphous oxides with Sn or Mg, HSE06's gaps were on average 31% too narrow, and HISS's and DD-PBE0's 12 and 15% off (root mean squares). What follows is of the same method in oxides of In, Ga and Zn alone. We found no measurement of single hops in a film, or of H⁻'s, so only H⁺'s long-range diffusion was tested. For H⁺ in crystalline In₂O₃, HSE06's diffusivity at 450 °C was 6 times the measured one, within our bar of 30 times, but its activation energy was 44% (0.21 eV) too high, which misses our bar of 25%. In amorphous InGaZnO₄, HSE06's diffusivity (a geometric mean of eight cells) was off from four measured ones by a factor of 12 (from the logarithms' root mean square), within the bar of 30, being about 12 times too low at 100 °C and 19 times too high at 400. Its activation energy was 54% (0.44 eV) over the slope through those four, which misses the bar of 25%, and the other methods' were 46 to 68% over. The search was widened after the first comparison, in which HSE06 had a factor of 14 and 61%. The four are from one study, by way of a later paper's figure, of films rich in H whose ratio we took to be 1:1:1, and don't lie on one line: deuterium's slope up to 200 °C is 0.89 eV, and H's from 300 °C is 1.29. In crystalline ZnO, where we set no bar as measured slopes disagree, HSE06's diffusivity at 300 °C was about 85 times two measured ones, which traps may lower. Models of films' anneals and transistors' drift that were built on like calculations have missed their tests against measurements.", "cell": {"atoms": "In30 Sn10 Zn20 O85", "side_Å": 12.31, "film's_density_g/cm³": 6.55}, "site": "cell 6, site 115, an O that was chosen at random, apart from its cell's others", "charges": [{"charge": "+1", "start": {"hydrogen_is": "a hydroxyl", "hydrogen": [{"nearest_O_Å": 1.01, "next_O_Å": 1.67, "between_those_O_Å": 2.68, "nearest_O's_metals": "Zn at 2.08 Å (5 O), Zn at 2.09 Å (4 O), In at 2.17 Å (6 O)", "Bader_charge_e": 0.62}]}, "search": "35 relaxations at neighbouring places, 48 NEBs and 59 saddles", "hops": [{"hop": "the proton moves to another O", "saddles_on_the_way": 2, "at_the_highest": "a rearrangement on the way", "H_moves_Å": [3.64], "film's_change": {"furthest_move": "Zn by 1.33 Å", "move_over_0.5_Å": "2 Zn and 1 O", "bonds_broken": "2 Zn–O", "bonds_made": "2 Zn–O"}, "saddle": {"its_unstable_mode_moves_most": "H", "hydrogen": [{"nearest_O_Å": 0.966, "next_O_Å": 1.99, "between_those_O_Å": 2.91, "nearest_O's_metals": "Zn at 2.04 Å (5 O), In at 2.12 Å (6 O), Zn at 2.34 Å (5 O)", "Bader_charge_e": 0.56}], "atoms_within_3.5_Å_of_the_moving_H_xyz": "H 0.00 0.00 0.00; O -0.04 -0.91 -0.32; O -0.29 1.54 1.22; Zn 0.69 1.92 -0.50; O 2.08 -0.12 1.45; In -1.82 -1.82 0.41; Zn 2.02 -1.70 0.46; Zn 0.47 -1.79 -2.08; In 0.47 0.07 2.80; O 1.69 1.14 -1.98; O -1.50 -0.93 2.38; O -1.86 1.38 -1.92; In -2.29 1.06 1.84", "imaginary_wavenumber_cm⁻¹": 30}, "end": {"hydrogen_is": "a hydroxyl", "hydrogen": [{"nearest_O_Å": 0.969, "next_O_Å": 2.7, "between_those_O_Å": 2.95, "nearest_O's_metals": "Zn at 1.98 Å (4 O), In at 2.22 Å (6 O), In at 2.24 Å (6 O)", "Bader_charge_e": 0.58}]}, "end_over_the_start_eV": {"r²SCAN": -0.06, "HSE06": -0.07, "DD-PBE0": -0.07, "HISS": -0.13, "HSE06, relaxed": -0.07}, "barrier_eV": {"r²SCAN": 0.91, "HSE06": 0.98, "DD-PBE0": 0.98, "HISS": 1.05}, "barrier's_range_across_methods": {"eV": 0.13, "percent_of_their_mean": 14}, "zero-point_change_eV": -0.03, "rates": {"100 °C": {"prefactor_THz": 25.0, "log10_of_the_rate_per_second": {"r²SCAN": 1.1, "HSE06": 0.2, "DD-PBE0": 0.2, "HISS": -0.7}, "range_in_decades": 1.8, "H's_rate_over_D's": 0.9}, "250 °C": {"prefactor_THz": 27.0, "log10_of_the_rate_per_second": {"r²SCAN": 4.6, "HSE06": 4.0, "DD-PBE0": 4.0, "HISS": 3.3}, "range_in_decades": 1.3, "H's_rate_over_D's": 0.9}, "400 °C": {"prefactor_THz": 28.0, "log10_of_the_rate_per_second": {"r²SCAN": 6.6, "HSE06": 6.1, "DD-PBE0": 6.1, "HISS": 5.6}, "range_in_decades": 1.0, "H's_rate_over_D's": 0.9}}, "notes": ["At the saddle, a run in relaxed HSE06 failed."]}, {"hop": "the proton moves to another O", "saddles_on_the_way": 2, "H_moves_Å": [3.0], "film's_change": {"furthest_move": "Zn by 1.42 Å", "move_over_0.5_Å": "1 Zn and 1 O", "bonds_broken": "3 Zn–O", "bonds_made": "2 Zn–O"}, "saddle": {"its_unstable_mode_moves_most": "H", "hydrogen": [{"nearest_O_Å": 1.155, "next_O_Å": 1.27, "between_those_O_Å": 2.39, "nearest_O's_metals": "Sn at 2.01 Å (5 O), Zn at 2.02 Å (5 O), Zn at 2.32 Å (5 O)", "Bader_charge_e": 0.62}], "atoms_within_3.5_Å_of_the_moving_H_xyz": "H 0.00 0.00 0.00; O 0.29 0.91 -0.65; O -0.67 -0.89 0.61; Zn -1.22 1.51 0.55; Zn -0.32 -2.10 -0.94; Zn 1.00 -1.73 1.58; O 1.16 -1.45 -2.07; Zn 0.45 0.27 -2.86; Zn 2.73 -0.52 -1.06; Sn 1.74 2.30 -0.80; O 1.17 -0.29 2.75; O 2.56 -1.58 0.41; O -2.87 1.31 -0.57; O -1.35 1.45 2.52; O -1.90 -1.39 -2.39; In -2.37 -1.88 1.46", "imaginary_wavenumber_cm⁻¹": 689}, "end": {"hydrogen_is": "a hydroxyl", "hydrogen": [{"nearest_O_Å": 0.982, "next_O_Å": 2.23, "between_those_O_Å": 3.17, "nearest_O's_metals": "Sn at 2.05 Å (5 O), Zn at 2.05 Å (4 O)", "Bader_charge_e": 0.6}]}, "end_over_the_start_eV": {"r²SCAN": 0.5, "HSE06": 0.57, "DD-PBE0": 0.56, "HISS": 0.59, "HSE06, relaxed": 0.57}, "barrier_eV": {"r²SCAN": 0.92, "HSE06": 0.89, "DD-PBE0": 0.89, "HISS": 0.85, "HSE06, relaxed": 0.89}, "barrier's_range_across_methods": {"eV": 0.07, "percent_of_their_mean": 8}, "zero-point_change_eV": -0.1, "other_saddles_that_slow_it": [{"over_r²SCAN's_highest_eV": {"r²SCAN": -0.01, "HSE06": 0.09, "DD-PBE0": 0.09, "HISS": 0.2}, "imaginary_wavenumber_cm⁻¹": 30, "zero-point_change_eV": -0.03, "prefactor_THz": {"100 °C": 25.0, "250 °C": 27.0, "400 °C": 28.0}}], "rates": {"100 °C": {"prefactor_THz": 78.0, "log10_of_the_rate_per_second": {"r²SCAN": 0.9, "HSE06": 0.2, "DD-PBE0": 0.2, "HISS": -0.7, "HSE06, relaxed": 0.1}, "range_in_decades": 1.6, "H's_rate_over_D's": 1.8}, "250 °C": {"prefactor_THz": 30.0, "log10_of_the_rate_per_second": {"r²SCAN": 4.3, "HSE06": 4.0, "DD-PBE0": 4.0, "HISS": 3.4, "HSE06, relaxed": 3.9}, "range_in_decades": 0.9, "H's_rate_over_D's": 1.7}, "400 °C": {"prefactor_THz": 18.0, "log10_of_the_rate_per_second": {"r²SCAN": 6.2, "HSE06": 6.0, "DD-PBE0": 6.0, "HISS": 5.6, "HSE06, relaxed": 6.0}, "range_in_decades": 0.6, "H's_rate_over_D's": 1.6}}, "notes": ["Its rates, and H's over D's (in r²SCAN), count the other saddle given too, while the barrier and the prefactor beside them are those of r²SCAN's highest alone. A height over it is from single points at both saddles, as the search left them, with spin tested only at a narrow gap. Relaxed HSE06 takes HSE06's."]}, {"hop": "the proton moves to another O", "saddles_on_the_way": 1, "H_moves_Å": [1.82], "film's_change": {"furthest_move": "O by 0.68 Å", "move_over_0.5_Å": "2 O and 1 Zn", "bonds_broken": "2 Zn–O", "bonds_made": "1 In–O and 1 Zn–O"}, "saddle": {"its_unstable_mode_moves_most": "H", "hydrogen": [{"nearest_O_Å": 1.228, "next_O_Å": 1.28, "between_those_O_Å": 2.5, "nearest_O's_metals": "In at 2.11 Å (6 O), In at 2.20 Å (6 O), In at 2.37 Å (6 O)", "Bader_charge_e": 0.6}], "atoms_within_3.5_Å_of_the_moving_H_xyz": "H 0.00 0.00 0.00; O -0.40 -0.27 -1.13; O 0.52 0.06 1.17; Zn 1.67 -1.36 0.33; O -0.23 -2.41 0.76; In -1.25 1.59 -1.67; O -1.33 2.27 0.35; In -1.64 -2.06 -0.76; In -0.79 -1.05 2.43; O -2.42 -0.90 1.03; O 2.39 -0.87 -1.36; Zn 1.50 1.58 1.95; Zn 2.10 1.19 -1.77; O 2.53 1.68 0.22; In 0.74 -1.28 -2.95; O 0.58 2.36 -2.28; In -3.03 1.23 0.89", "imaginary_wavenumber_cm⁻¹": 1154}, "end": {"hydrogen_is": "a hydroxyl", "hydrogen": [{"nearest_O_Å": 0.976, "next_O_Å": 2.38, "between_those_O_Å": 3.33, "nearest_O's_metals": "In at 2.15 Å (6 O), In at 2.25 Å (6 O), In at 2.36 Å (6 O)", "Bader_charge_e": 0.58}]}, "end_over_the_start_eV": {"r²SCAN": 0.73, "HSE06": 0.71, "DD-PBE0": 0.71, "HISS": 0.65, "HSE06, relaxed": 0.71}, "barrier_eV": {"r²SCAN": 0.97, "HSE06": 0.96, "DD-PBE0": 0.96, "HISS": 0.96, "HSE06, relaxed": 0.96}, "barrier's_range_across_methods": {"eV": 0.02, "percent_of_their_mean": 2}, "zero-point_change_eV": -0.09, "rates": {"100 °C": {"prefactor_THz": 200.0, "log10_of_the_rate_per_second": {"r²SCAN": 1.2, "HSE06": 1.4, "DD-PBE0": 1.3, "HISS": 1.3, "HSE06, relaxed": 1.4}, "range_in_decades": 0.2, "H's_rate_over_D's": 4.9}, "250 °C": {"prefactor_THz": 61.0, "log10_of_the_rate_per_second": {"r²SCAN": 4.4, "HSE06": 4.6, "DD-PBE0": 4.5, "HISS": 4.5, "HSE06, relaxed": 4.6}, "range_in_decades": 0.2, "H's_rate_over_D's": 2.9}, "400 °C": {"prefactor_THz": 34.0, "log10_of_the_rate_per_second": {"r²SCAN": 6.2, "HSE06": 6.4, "DD-PBE0": 6.3, "HISS": 6.3, "HSE06, relaxed": 6.4}, "range_in_decades": 0.1, "H's_rate_over_D's": 2.3}}}], "notes": ["It also shifts to and from a neighbouring place, over less than 0.2 eV and with too low a barrier back to count as a hop."]}, {"charge": "−1", "start": {"hydrogen_is": "H on metal", "hydrogen": [{"nearest_O_Å": 2.462, "its_metals": "Zn at 1.79 Å (4 O), In at 1.80 Å (5 O)", "Bader_charge_e": -0.42}]}, "search": "22 relaxations at neighbouring places, 12 NEBs and 17 saddles", "ionising": "It can give electrons to the conduction band, as it becomes a hydroxyl. In r²SCAN the lowest such way found has its top 0.73 eV over the start. That is only an upper bound, and has no rate, since the band lies well over its true edge at this k-point. That way is lower than any hop that was found at this charge, so in r²SCAN it would probably ionise first.", "hops": [{"hop": "H moves among the metals", "saddles_on_the_way": 1, "H_moves_Å": [3.46], "film's_change": {"furthest_move": "O by 0.41 Å"}, "saddle": {"its_unstable_mode_moves_most": "H", "hydrogen": [{"nearest_O_Å": 2.056, "its_metals": "In at 1.69 Å (4 O), In at 2.18 Å (5 O)", "Bader_charge_e": -0.35}], "atoms_within_3.5_Å_of_the_moving_H_xyz": "H 0.00 0.00 0.00; In 1.15 -1.09 0.60; O -1.60 1.02 0.78; In -1.24 1.22 -1.32; O -1.24 -0.86 -1.79; In 0.02 1.77 1.78; O 2.69 -0.07 -0.38; O 0.96 -0.14 2.59; Zn -2.05 -1.92 -0.45; O 0.64 2.16 -1.77; O 1.34 -2.30 -1.30; Zn 2.39 1.84 -0.69; O 2.01 2.24 1.27", "imaginary_wavenumber_cm⁻¹": 326}, "end": {"hydrogen_is": "H on metal", "hydrogen": [{"nearest_O_Å": 2.299, "its_metals": "In at 1.93 Å (5 O), In at 2.00 Å (5 O), In at 2.12 Å (5 O), Zn at 2.17 Å (4 O)", "Bader_charge_e": -0.47}]}, "end_over_the_start_eV": {"r²SCAN": 0.82, "HSE06": 0.76, "DD-PBE0": 0.76, "HISS": 0.79, "HSE06, relaxed": 0.76}, "barrier_eV": {"r²SCAN": 1.33, "HSE06": 1.28, "DD-PBE0": 1.28, "HISS": 1.3, "HSE06, relaxed": 1.28}, "barrier's_range_across_methods": {"eV": 0.05, "percent_of_their_mean": 4}, "zero-point_change_eV": 0.0, "rates": {"100 °C": {"prefactor_THz": 4.2, "log10_of_the_rate_per_second": {"r²SCAN": -5.4, "HSE06": -4.7, "DD-PBE0": -4.7, "HISS": -5.0, "HSE06, relaxed": -4.7}, "range_in_decades": 0.7, "H's_rate_over_D's": 1.4}, "250 °C": {"prefactor_THz": 4.3, "log10_of_the_rate_per_second": {"r²SCAN": -0.2, "HSE06": 0.3, "DD-PBE0": 0.3, "HISS": 0.1, "HSE06, relaxed": 0.3}, "range_in_decades": 0.5, "H's_rate_over_D's": 1.3}, "400 °C": {"prefactor_THz": 4.5, "log10_of_the_rate_per_second": {"r²SCAN": 2.7, "HSE06": 3.1, "DD-PBE0": 3.0, "HISS": 2.9, "HSE06, relaxed": 3.1}, "range_in_decades": 0.4, "H's_rate_over_D's": 1.3}}}]}], "note_on_the_runs": "A run of rough relaxations has up to four, with the time of all and the steps of the longest.", "run_times": ["rough r²SCAN relaxations of a search, in our DFT code, 16 runs (146 atoms): 150 to 1,389 s each on 4 vCPUs (AMD EPYC, Intel Xeon).", "rough r²SCAN bands, with their saddles and descents, in our DFT code, 60 runs (146 atoms): 316 to 5,092 s each on 4 vCPUs (AMD EPYC, Intel Xeon).", "r²SCAN saddle search and single point, in our DFT code, 5 runs (146 atoms): 273 to 578 s each on 8 vCPUs (Intel Xeon).", "single points in HSE06, DD-PBE0, HISS, with the search for lower states, in our DFT code, 8 runs (146 atoms): 36 to 80 s each on one H100.", "r²SCAN relaxation and single point, in our DFT code, 4 runs (146 atoms): 148 to 424 s each on 8 vCPUs (AMD EPYC, Intel Xeon).", "HSE06 relaxation and single point, in our DFT code, 4 runs (146 atoms): 21 to 40 s each on one H100.", "the whole cell's rough r²SCAN force constants, by finite differences, in our DFT code, 6 runs (146 atoms): 146 to 180 s each on one H100.", "HSE06 saddle search and single point, in our DFT code, 3 runs (146 atoms): 29 to 35 s each on one H100.", "single points in r²SCAN, HSE06, DD-PBE0, HISS, with the search for lower states, in our DFT code, 2 runs (146 atoms): 38 to 55 s each on one H100."]}